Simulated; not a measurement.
{"formula": "Na2AuSb", "space_group": "Cmcm", "property": "point defect", "of": {"defect": "Au vacancy"}, "method": {"name": "r²SCAN+rVV10 supercell at one k-point, searched from several starting structures in PBEsol, corrected for its size, and set against HSE06's band edges", "program": "VASP 6.6.1, with our DFT code for the band edges and the permittivity, and pydefect 0.10.1 for the correction"}, "notes": ["Charges from +1 to −1 were calculated, in a supercell of 48 atoms whose images lie 10.9 Å apart. There, at one mean-value k-point, away from Γ, VASP relaxed seven defect structures with PBEsol, and then, with r²SCAN+rVV10, the best at each charge that the defect held. A relaxation stops, often at its first step in the second functional, once it is predicted to gain under 4 meV more in the first or 8 meV in the second, and that gain is counted. One that runs out of steps may have up to 50 meV left. The size correction (after Kumagai and Oba) uses a static permittivity of 11 to 29 by axis.", "The remaining notes are on the crystal's structure and ground state.", "Without spin–orbit coupling, a narrow gap in r²SCAN+rVV10 of a compound of Sb, Te, Hg or Tl can be too wide as well as too narrow.", "With spin–orbit coupling a gap in r²SCAN+rVV10 is usually too narrow, so it needn't be nearer the real one than the gap without."], "caution": "Some of these results are doubtful; see the notes after them.", "values": {"host_band_gap_eV": 0.67, "stable_charges": [0, -1], "transition_levels": [{"charges": "0/-1", "above_valence_band_eV": 0.17, "below_conduction_band_eV": 0.5, "kind": "probably a shallow acceptor"}], "formation_energy_with_fermi_level_at_valence_band_top_eV": {"0": 1.26, "-1": 1.43}, "formation_energy_with_fermi_level_in_mid_gap_eV": 1.1, "growth_for_these_energies": {"favours_the_defect": "most", "chemical_potentials_from_elements_at_0_K_eV": {"Au": -0.48}, "in_equilibrium_with": ["solid NaSb from the Materials Project", "solid Na₃Sb from the Materials Project"]}, "opposite_growth": {"chemical_potentials_from_elements_at_0_K_eV": {"Au": -0.08}, "in_equilibrium_with": ["solid NaAu₂ from the Materials Project", "solid NaAuSb from Alexandria"], "adds_to_formation_energy_eV": 0.39}, "unpaired_electrons": {"0": 1, "-1": 0}}, "structure": {"cell": {"a": 9.181, "b": 7.519, "c": 5.82}, "sites": [["Na", "8g", 0.1784, 0.3365, 0.25], ["Au", "4a", 0, 0, 0], ["Sb", "4c", 0, 0.7019, 0.25]], "relaxed_in": "r²SCAN+rVV10", "starting_structure": "a measured one from the Crystallography Open Database"}, "ground_state": {"method": "r²SCAN+rVV10", "program": "our DFT code", "energy_above_hull_meV_per_atom": 0, "magnetic_order": "none"}, "notes_on_the_results": {"notes": ["Aligned by the mean electrostatic potential, HSE06's valence-band top lies 0.19 eV below r²SCAN+rVV10's, and its conduction-band bottom 0.02 eV below r²SCAN+rVV10's, whose gap is 0.49 eV with the supercell's settings. These values leave out spin–orbit coupling, which narrows the ground state's gap by 0.15 eV. Unless it is said below, a deep level stays put while those edges move, so its depth changes by that edge's shift.", "At a charge of 0 the hole has a wide orbital made of the band's own states, so that hole's energy is counted from the valence-band top, and moves with it from r²SCAN to HSE06.", "At a charge of −1, its 2 nearest Sb (at first 2.67 Å away) move about 0.1 Å inwards, and its 2 nearest Au (at first 2.91 Å away) move about 0.05 Å inwards. At a charge of 0, with one unpaired electron and 56% of the atoms' spin on two Sb, its 2 nearest Sb (at first 2.67 Å away) move about 0.15 Å inwards, and its 2 nearest Au (at first 2.91 Å away) move by under 0.05 Å on average.", "The following capture's numbers are only for information, and aren't settled, since a carrier has a wide orbital, which so small a cell confines. At a charge of 0 the defect can capture an electron from the conduction-band bottom, which frees 0.50 eV. The atoms then move, by 2.3 amu^½ Å in mass-weighted distance, and give 0.13 eV to phonons, so the emission peaks at 0.37 eV. Of that relaxation, 0.05 eV is the correction for the cell's size, mostly for the ions' polarisation beyond it. The motion and its forces are only those within the cell. They relax too little within the cell for the phonons' energy to be told from noise, but by a classical estimate the band is 0.19 eV wide at half its height at 300 K. As it came, that energy is 16 meV, for a Huang–Rhys factor of 7.9, which is only for information. The two states' parabolas cross 0.26 eV up, which is the classical barrier to capture without light. Any error in HSE06's gap passes into these energies.", "With the Fermi level at the valence-band top, the formation energy is 1.49 eV at a charge of +1. By these runs that charge is never stable, and in a larger cell the defect may not keep it.", "The level (0/−1) is probably shallow, since nearly all of its depth is the correction for the cell's size."], "on_the_method": {"known_error": "This sort of defect wasn't checked systematically, but donors' levels deeper than 0.1 eV were 0.4 eV from measured ones on average, and anion vacancies' 0.6 eV; formation energies were 0.5 eV off for Schottky and Frenkel pairs, nearly all in halides, and a like calculation of neutral oxygen vacancies was 0.8 eV off."}}, "run_times": {"this_property": ["Our DFT code, r²SCAN single point, 2 runs (8 atoms): 9 s (48 k-points) and 17 s (192 k-points) on 4 vCPUs (Intel Xeon).", "Our DFT code, r²SCAN single point with band energies, 2 runs (8 atoms, 120 k-points): 19 s (bands at 64 k-points) and 23 s (bands at 118 k-points) on 4 vCPUs (AMD EPYC).", "Our DFT code, HSE06 single point with band energies (8 atoms, 105 k-points, bands at 7 k-points): 1.9 min on 16 vCPUs (AMD EPYC).", "Our DFT code, r²SCAN single point with band energies (8 atoms, 108 k-points, bands at 4 k-points): 11 s on 4 vCPUs (AMD EPYC).", "Our DFT code, r²SCAN DFPT Γ-point phonons, permittivity and Born charges with their ground state (8 atoms, 192 k-points, 1,200-point k-mesh for the density and further k-points of its own for the field's response): 1.8 min on 16 vCPUs (AMD EPYC).", "pydefect, finite-size charge corrections, 8 runs: 2 to 4 s each on 4 vCPUs, summing to 21 s.", "Its runs, timed or not, include those on the perfect crystal, and any on an element, but not those behind its hull of competing phases."]}}